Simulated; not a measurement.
{"formula": "Sr2AuSn3", "space_group": "Cm", "property": "relaxed structure and formation energy", "method": {"name": "r²SCAN", "program": "dft", "known_error": "On alloys and other crystals with few anions or none in our tests, it missed measured formation enthalpies by 0.05 eV per atom and volumes by 1.5% on average. Its competing phases and elements may have used any of our builds. Put on one zero, their energies agreed within 0.13 meV per atom in nine of ten, but about one magnetic run in fifty ended in another state."}, "notes": ["A learned potential took the relaxation's first steps, and DFT finished it. No distortion of lower symmetry was looked for, except any that an order of spins or orbitals brings, so the crystal may be unstable against one.", "The values with spin–orbit coupling rest on a further run, with no atom moved. All the others leave it out.", "The hull is built from a list of measured and predicted phases of these elements, in the same method. Most of those were relaxed by a learned potential and then loosely by DFT, which in a few left the potential's cell as it was.", "In our tests the cohesive energies of 22 transition metals missed by 0.4 eV per atom on average, and a compound carries its elements' errors in proportion.", "The states at the Fermi level are averaged over about 0.1 eV.", "A label such as Sr1 counts that element's sites, in the structure's order.", "The formation energy is relative to fcc Sr (ferromagnetic in r²SCAN, unlike the real metal; the moments lower that metal by about 8 meV per Sr atom), fcc Au and grey Sn.", "r²SCAN puts grey tin, the reference for Sn, about 0.1 eV per atom too far below white tin, the metal (against the real difference in Mehl et al., arXiv:2010.07168). So a metal's formation energy can be about 0.1 eV too high for each Sn atom, as our fit to measured intermetallics also finds, with a wide scatter. That changes its energy above the hull only where elemental Sn is a competing phase."], "values": {"formation_energy_eV_per_atom": -0.623, "energy_above_hull_meV_per_atom": 86, "cohesive_energy_eV_per_atom": 3.42, "band_gap_eV": 0.0, "states_at_fermi_level_per_eV_per_atom": 0.51, "unenhanced_sommerfeld_coefficient_mJ_per_K2_per_mol_of_atoms": 1.21, "density_g_per_cm3": 7.08, "volume_Å3_per_atom": 28.48, "magnetic_order": "none", "formation_energy_with_spin_orbit_eV_per_atom": -0.628, "band_gap_with_spin_orbit_eV": 0.0, "states_at_fermi_level_with_spin_orbit_per_eV_per_atom": 0.51, "dimensions_of_bonding": 3, "is_polar": true, "nearest_neighbours_Å": {"Au–Sn": 2.81, "Sr–Au": 3.37, "Sr–Sn": 3.41}, "neighbours": {"Sr1": "9 Sn at 3.41 to 3.71 Å, 3 Au (2 at 3.61 and 1 at 3.73 Å) and 4 Sr (1 at 4.04, 1 at 4.06 and 2 at 4.21 Å)", "Sr2": "3 Au (1 at 3.37 and 2 at 3.52 Å), 9 Sn at 3.45 to 4.05 Å and 4 Sr (1 at 4.04, 1 at 4.06 and 2 at 4.21 Å)", "Au": "4 Sn (1 at 2.81, 2 at 2.83 and 1 at 2.92 Å) and 6 Sr at 3.37 to 3.73 Å", "Sn1": "1 Au at 2.92 Å, 3 Sn (2 at 3.04 and 1 at 3.17 Å) and 6 Sr at 3.45 to 3.71 Å", "Sn2": "1 Au at 2.81 Å, 3 Sn (2 at 3.04 and 1 at 3.07 Å) and 5 Sr (2 at 3.41, 2 at 3.46 and 1 at 3.52 Å) [1 more Sr at 4.05 Å]", "Sn3": "2 Au at 2.83 Å, 2 Sn at 3.07 and 3.17 Å and 6 Sr at 3.47 to 3.66 Å"}, "lowest_mixture_of_other_formulas": [{"formula": "SrSn2", "space_group": "P6_3mc", "share_of_atoms": 0.5, "formation_energy_eV_per_atom": -0.604, "structure_is_by_analogy": true}, {"formula": "SrAuSn", "space_group": "Pnma", "share_of_atoms": 0.5, "formation_energy_eV_per_atom": -0.815, "structure_is_from": "the Materials Project"}], "energy_above_that_mixture_meV_per_atom": 86}, "structure": {"cell": {"a": 11.718, "b": 4.952, "c": 7.854, "beta": 131.42}, "sites": [["Sr", "2a", 0, 0, 0], ["Sr", "2a", 0.1131, 0, 0.6103], ["Au", "2a", 0.386, 0, 0.5778], ["Sn", "2a", 0.3922, 0, 0.2124], ["Sn", "2a", 0.6927, 0, 0.9837], ["Sn", "2a", 0.7316, 0, 0.4104]], "relaxed_in": "r²SCAN", "before_relaxation": {"source": "a calculated one from the Alexandria database", "space_group": "Cm", "cell": {"a": 11.848, "b": 4.936, "c": 7.857, "beta": 130.74}, "sites": [["Sr", "2a", 0, 0, 0], ["Sr", "2a", 0.1157, 0, 0.6131], ["Au", "2a", 0.3892, 0, 0.5843], ["Sn", "2a", 0.3955, 0, 0.2152], ["Sn", "2a", 0.6939, 0, 0.9844], ["Sn", "2a", 0.7339, 0, 0.4139]]}}, "notes_on_the_results": {"notes": ["Another structure of this formula, one from Alexandria in space group Fmmm, lies 55 meV per atom below the crystal. That structure has a formation energy of −0.678 eV per atom and 30.8 Å³ per atom, and is listed with 12 atoms in its primitive cell. On its own mesh of k-points, that structure's gap is zero in r²SCAN.", "No lower state came from starting with parallel or opposed spins."]}, "run_times": {"relaxation_and_ground_state": ["The learned potential PET-MAD, first guess at the structure, which DFT may not use (6 atoms): 14 s on 4 vCPUs (AMD EPYC).", "r²SCAN single point, 9 runs (6 atoms): from 18 s (180 k-points, light settings) to 65 s (560 k-points) on 4 vCPUs (Intel Xeon), summing to 5.8 min.", "r²SCAN single point, 2 runs (12 atoms, spin-polarised, light settings): 18 s (98 k-points) and 35 s (90 k-points) on 16 vCPUs (Intel Xeon).", "r²SCAN relaxation (6 atoms, 256 k-points, 9 steps): 29 s on 16 vCPUs (Intel Xeon).", "r²SCAN single point with band energies (6 atoms, 288 k-points, bands at 362 k-points): 42 s on 16 vCPUs (Intel Xeon).", "r²SCAN single point with density of states (6 atoms, 135 k-points, 1,080-point k-mesh for the density of states): 18 s on 16 vCPUs (Intel Xeon).", "r²SCAN+SOC single point with density of states (6 atoms, 135 k-points, 1,080-point k-mesh for the density of states): 1.8 min on 16 vCPUs (Intel Xeon).", "Together these used 90 vCPU-minutes."]}}